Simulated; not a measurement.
{"formula": "K4SmNp3O12", "space_group": "P-1", "property": "Bader charges", "method": {"name": "r²SCAN+U (U = 1 eV on Np), with Bader's analysis of the density", "program": "our DFT code", "known_error": "In our tests on ten compounds of lanthanides with 4f in the core, our DFT code's charge on the lanthanide was 0.03 to 0.08 e higher than VASP's, and no other element's differed by more."}, "notes": ["Sites are numbered by element in the order of the structure's list, and are given only where an element's atoms differ by 0.05 e or more.", "A Bader charge is not an oxidation state: in a salt it's usually smaller, and in an alloy it also counts how the atoms share the space.", "Our own script averages the atoms' charges, and gives any maximum of the density on a bond between two like atoms of a non-metal or metalloid to those atoms.", "The values leave out spin–orbit coupling.", "The remaining notes are on the crystal's structure and ground state.", "The crystal's structure is within 0.1 Å of space group C2/m.", "Sm is calculated as trivalent, with its 4f electrons held in the core, so their moment and levels are left out. Its PAW file is pslibrary's, regenerated with an added f projector that was set by agreement with VASP.", "Sm's empty 4f level may really lie below the conduction band, and narrow the gap.", "The ground state's moments on neptunium are the spins alone, without the orbital moments that spin–orbit coupling brings. The real moments on neptunium, and their order, may be quite different, or they may vanish.", "VASP's runs for spin–orbit coupling didn't start from the ground state's filling of the orbitals, and with a U they may have ended in others.", "The ground state's values with spin–orbit coupling are our DFT code's without it, plus the changes that VASP finds in r²SCAN+U, since our DFT code can't add it with our PAW files that hold 4f electrons in the core.", "r²SCAN+U can choose the wrong magnetic order, or give one to a crystal that really has none.", "With a U, an order of the f orbitals can distort a crystal far more than it really does."], "caution": "The crystal's structure or ground state is in some doubt; see the notes after the results.", "values": {"mean_charges_e": {"K": 0.86, "Sm": 2.23, "Np": 2.79, "O": -1.17}, "charges_of_unlike_sites_e": {"Np1": 2.71, "Np2": 2.83, "Np3": 2.83}, "mean_basin_volumes_Å3": {"K": 18.5, "Sm": 15.5, "Np": 14.3, "O": 15.4}}, "structure": {"cell": {"a": 7.431, "b": 7.439, "c": 7.442, "alpha": 109.66, "beta": 109.33, "gamma": 109.31}, "sites": [["K", "1a", 0, 0, 0], ["K", "1e", 0.5, 0.5, 0], ["K", "1f", 0.5, 0, 0.5], ["K", "1g", 0, 0.5, 0.5], ["Sm", "1b", 0, 0, 0.5], ["Np", "1c", 0, 0.5, 0], ["Np", "1d", 0.5, 0, 0], ["Np", "1h", 0.5, 0.5, 0.5], ["O", "2i", 0.0036, 0.7251, 0.2382], ["O", "2i", 0.26, 0.4936, 0.2532], ["O", "2i", 0.2607, 0.7673, 0.0071], ["O", "2i", 0.2676, 0.007, 0.7747], ["O", "2i", 0.2678, 0.2623, 0.4946], ["O", "2i", 0.4863, 0.7434, 0.7428]], "relaxed_in": "r²SCAN+U (U = 1 eV on Np)", "starting_structure": "a calculated one from the Alexandria database"}, "ground_state": {"method": "r²SCAN+U", "program": "our DFT code", "energy_above_hull_meV_per_atom": 5, "magnetic_order_without_4f_moments": "ferrimagnetic", "kind_of_order_is_decided_in_this_method": false}, "notes_on_the_results": {"notes": ["The remaining notes are on the crystal's structure and ground state.", "The crystal's relaxation began in space group Im-3m with 20 atoms in the primitive cell, and didn't keep that symmetry.", "The magnetic order is undecided, since the lowest states are too close to rank with confidence.", "The gap depends on the order: in r²SCAN+U and on the same k-points, another state, with opposed spins and no net moment, has a gap that is 0.06 eV wider."]}, "run_times": {"this_property": ["Our DFT code, r²SCAN+U single point with Bader charges (20 atoms, 144 k-points, spin-polarised): 47 s on 16 vCPUs (AMD EPYC)."]}}